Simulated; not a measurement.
{"formula": "KLiTlI3", "space_group": "P2_1/m", "property": "orbital make-up of the electronic states", "method": {"name": "r²SCAN+rVV10, with Löwdin's projections of the states", "program": "our DFT code", "known_error": "In our tests on 61 crystals, our DFT code and VASP agreed within 0.05 eV on a centre and 1 point on a share nine times in ten, but another choice of orbitals often changes a share by 10 to 60% of itself, and typically moves a centre by 0.1 eV, or by 0.3 for an early metal's d and 0.7 for a metal's p."}, "notes": ["Our DFT code projects the states on free atoms' orbitals, made orthogonal by Löwdin's method, and our own script averages over energy, so counts and shares are approximate.", "A shell's centre is the mean energy of the middle 80% of its filled states, over all its element's atoms, and its marks are the means around their 10% and 90% points. Its count includes its share of the bonds, so a formally empty shell has one too.", "Energies are from the valence-band top, and states are counted down to −17 eV. A shell may have gaps between its marks, so its centre is a mean and needn't be a level. Weight in a distant band can pull a mark far out, and the centre too.", "The shares of the highest filled and the lowest empty state are means over any states that are degenerate with them. Those within 0.3 eV can differ, since a flatter band nearby can outweigh that state.", "The rest of the states lies in shells that aren't named, such as most elements' outer s, or in no orbital, as between the atoms. Most metals' empty p shells aren't projected on, so their neighbours' counts and shares take in part of that weight.", "These states are calculated without spin–orbit coupling, which would split I 5p and Tl 6p.", "The remaining notes are on the crystal's structure and ground state.", "Without spin–orbit coupling, the gap in r²SCAN+rVV10 of a halide of Tl or Pb is typically about 10% too narrow.", "With spin–orbit coupling a gap in r²SCAN+rVV10 is usually too narrow, so it needn't be nearer the real one than the gap without."], "values": {"filled_shells": {"K 3p": {"electrons_per_atom": 6.0, "centre_eV": -13.13, "lower_mark_eV": -13.2, "upper_mark_eV": -13.1}, "Tl 6s": {"electrons_per_atom": 2.0, "centre_eV": -3.76, "lower_mark_eV": -4.6, "upper_mark_eV": -0.2}, "Tl 6p": {"electrons_per_atom": 0.9, "centre_eV": null, "lower_mark_eV": null, "upper_mark_eV": -1.0}, "I 5p": {"electrons_per_atom": 5.5, "centre_eV": -1.47, "lower_mark_eV": -2.6, "upper_mark_eV": -0.6}}, "shares_within_0.3_eV_of_the_valence_band_top_percent": {"I 5p": 76, "Tl 6s": 21, "Tl 6p": 1, "the rest": 2}, "shares_within_0.3_eV_of_the_conduction_band_bottom_percent": {"Tl 6p": 67, "I 5p": 10, "the rest": 23}, "shares_of_the_highest_filled_state_percent": {"I 5p": 76, "Tl 6s": 22, "Tl 6p": 1, "the rest": 1}, "shares_of_the_lowest_empty_state_percent": {"Tl 6p": 59, "I 5p": 3, "the rest": 37}}, "structure": {"cell": {"a": 10.291, "b": 4.652, "c": 10.433, "beta": 99.87}, "sites": [["K", "2e", 0.165, 0.25, 0.2083], ["Li", "2e", 0.0884, 0.25, 0.6007], ["Tl", "2e", 0.6462, 0.25, 0.1558], ["I", "2e", 0.0993, 0.25, 0.8605], ["I", "2e", 0.5947, 0.25, 0.8309], ["I", "2e", 0.8186, 0.25, 0.5009]], "relaxed_in": "r²SCAN+rVV10", "starting_structure": "a calculated one from the Alexandria database"}, "ground_state": {"method": "r²SCAN+rVV10", "program": "our DFT code", "energy_above_hull_meV_per_atom": 40, "magnetic_order": "none"}, "notes_on_the_results": {"notes": ["Part of Tl 6p lies far down, among the s bands, which pull its lower mark down to −11.5 eV, and can pull its centre too, which comes out at −3.05 eV, so neither is given as a value.", "The highest energy at which K 3p holds most of the states is −13.05 eV, and the next band begins 0.90 eV above that."]}, "run_times": {"this_property": ["Our DFT code, r²SCAN+rVV10 single point with density of states (12 atoms, 54 k-points, 432-point k-mesh for the density of states): 98 s on 16 vCPUs (Intel Xeon)."]}}